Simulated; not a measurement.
{"series": "Bi through openings in monolayer 1H-MoTe₂", "what_changes": "the opening", "about": "These values are gathered from the members' own records, and the series may have further members that aren't given here. A pair of members is compared in the methods that have both. The methods disagree on it if two put it in opposite orders, each by more than any stated margin, and it's otherwise too close to tell if one is within that margin. Signs are counted likewise. A percentage is null where the mean size is within the margin. Agreement between methods doesn't show that they're right.", "quantities": [{"quantity": "the barrier for one neutral atom to pass through, from where it lands on the upper face (0 where it falls into the opening; a low one can hide a deep trap, as it leaves out the energy to get away), in eV", "methods_and_checks": ["Plane-wave PAW DFT in our DFT code, on a neutral, free-standing sheet. r²SCAN+rVV10 (in TaS₂ and NbS₂, rev-vdW-DF2) relaxed the minima and paths, which the learned potential PET-MAD-S 1.6 proposed, and the other functionals are single points at its structures. The barriers are unchecked, as we found no measured one for a metal's passage through a known opening. Against related measurements, mostly on supported sheets or bulk crystals, r²SCAN+rVV10 missed two of our marks. Taking a top under the free atom's energy plus 0.3 eV as passable, it gave 4 of 5 reported outcomes (3 of them inferred with DFT's help), but not the only one that was blocked, Au at bilayer silica. For K on graphene it gave a binding 46% (0.46 eV) stronger, and a height just over 7% lower, than those on graphite, against marks of 25% and 7%. It met our marks on 6 bond lengths in graphene's holes (1.2% off on average; 4 are EXAFS fits of N-doped carbon powders) and on adatoms' sites and magnetism (5 of 6 right, but not Co's site). The search can miss a lower path or minimum. A second one, with other random starts and twice the effort, moved 5 of 58 random cases' barriers by over 0.1 eV: one down by 0.4 eV (53%), and four up by 8 to 14%. Another learned potential led DFT to a barrier over 0.1 eV lower in 2 of 27 (by 4 to 5%), and to such a deeper minimum in 1 of 28 (by 7% of its binding). Cells about twice as large moved 10 barriers by 0.05 eV on average (1.5% of their mean, but 45% of the smallest), and their binding energies by up to 7%, though the cases that depend most on the k-mesh weren't among them. In 4 cases VASP, on the same structures, differed by up to 0.02 eV in the barrier (at most 8%) and up to 0.13 eV in the binding energy (29% of that one)."], "members": [{"member": "O in place of one Te of the upper face", "note": "In r²SCAN+rVV10 the cell's moment is 3 μB at the upper landing and 1 at the top, so the barrier assumes that the spin changes freely on the way.", "r²SCAN+rVV10": 3.22, "HSE06+rVV10": 2.68, "rev-vdW-DF2": 2.9, "RPBE": 3.18}, {"member": "no defect", "note": "In r²SCAN+rVV10 the cell's moment is 3 μB at the upper landing and 1 at the top, so the barrier assumes that the spin changes freely on the way.", "r²SCAN+rVV10": 2.23, "HSE06+rVV10": 2.71, "rev-vdW-DF2": 1.85, "RPBE": 1.5}, {"member": "one Mo vacancy", "note": "A trap lies on the path, out of which the atom has to climb about 2.2 eV in r²SCAN+rVV10, more than the barrier from above. In r²SCAN+rVV10 the opening holds the atom 2.3 eV more tightly than the perfect sheet does, so getting away costs more than passing.", "r²SCAN+rVV10": 1.24, "HSE06+rVV10": 1.11, "rev-vdW-DF2": 1.22, "RPBE": 1.37}, {"member": "one Te vacancy in the upper face", "r²SCAN+rVV10": 5.75, "HSE06+rVV10": 5.8, "rev-vdW-DF2": 5.49, "RPBE": 5.34}, {"member": "two Te vacancies, one in each face and as close as they can be", "note": "In r²SCAN+rVV10 the opening holds the atom 2.3 eV more tightly than the perfect sheet does, so getting away costs more than passing.", "r²SCAN+rVV10": 0.68, "HSE06+rVV10": 0.2, "rev-vdW-DF2": 0.78, "RPBE": 0.85}], "agreement": {"margin": 0.1, "all methods": {"on_each_member's_sign": {"agree": 5, "disagree": 0}, "on_each_pair's_order": {"agree": 9, "disagree": 0, "too_close_to_tell": 1}}, "HSE06+rVV10 against r²SCAN+rVV10": {"on_each_member's_sign": {"agree": 5, "disagree": 0}, "on_each_pair's_order": {"agree": 9, "disagree": 0, "too_close_to_tell": 1}, "mean_difference": -0.124, "mean_absolute_difference_as_percent_of_the_mean_size": 12.8, "mean_absolute_difference_in_changes_between_members_as_percent_of_their_mean_size": 21.2}, "rev-vdW-DF2 against r²SCAN+rVV10": {"on_each_member's_sign": {"agree": 5, "disagree": 0}, "on_each_pair's_order": {"agree": 10, "disagree": 0}, "mean_difference": -0.176, "mean_absolute_difference_as_percent_of_the_mean_size": 8.2, "mean_absolute_difference_in_changes_between_members_as_percent_of_their_mean_size": 10.4}, "RPBE against r²SCAN+rVV10": {"on_each_member's_sign": {"agree": 5, "disagree": 0}, "on_each_pair's_order": {"agree": 10, "disagree": 0}, "mean_difference": -0.176, "mean_absolute_difference_as_percent_of_the_mean_size": 11.3, "mean_absolute_difference_in_changes_between_members_as_percent_of_their_mean_size": 19.3}}}, {"quantity": "the atom's binding energy in the deepest minimum that was found at the opening with the sheet's atoms in their places, from the free atom (positive where it binds), in eV", "methods_and_checks": ["Plane-wave PAW DFT in our DFT code, on a neutral, free-standing sheet. r²SCAN+rVV10 (in TaS₂ and NbS₂, rev-vdW-DF2) relaxed the minima and paths, which the learned potential PET-MAD-S 1.6 proposed, and the other functionals are single points at its structures. The barriers are unchecked, as we found no measured one for a metal's passage through a known opening. Against related measurements, mostly on supported sheets or bulk crystals, r²SCAN+rVV10 missed two of our marks. Taking a top under the free atom's energy plus 0.3 eV as passable, it gave 4 of 5 reported outcomes (3 of them inferred with DFT's help), but not the only one that was blocked, Au at bilayer silica. For K on graphene it gave a binding 46% (0.46 eV) stronger, and a height just over 7% lower, than those on graphite, against marks of 25% and 7%. It met our marks on 6 bond lengths in graphene's holes (1.2% off on average; 4 are EXAFS fits of N-doped carbon powders) and on adatoms' sites and magnetism (5 of 6 right, but not Co's site). The search can miss a lower path or minimum. A second one, with other random starts and twice the effort, moved 5 of 58 random cases' barriers by over 0.1 eV: one down by 0.4 eV (53%), and four up by 8 to 14%. Another learned potential led DFT to a barrier over 0.1 eV lower in 2 of 27 (by 4 to 5%), and to such a deeper minimum in 1 of 28 (by 7% of its binding). Cells about twice as large moved 10 barriers by 0.05 eV on average (1.5% of their mean, but 45% of the smallest), and their binding energies by up to 7%, though the cases that depend most on the k-mesh weren't among them. In 4 cases VASP, on the same structures, differed by up to 0.02 eV in the barrier (at most 8%) and up to 0.13 eV in the binding energy (29% of that one)."], "members": [{"member": "O in place of one Te of the upper face", "r²SCAN+rVV10": 0.59, "HSE06+rVV10": 0.68, "rev-vdW-DF2": 0.63, "RPBE": -0.02}, {"member": "no defect", "r²SCAN+rVV10": 0.37, "HSE06+rVV10": 0.47, "rev-vdW-DF2": 0.46, "RPBE": 0.0}, {"member": "one Mo vacancy", "r²SCAN+rVV10": 2.68, "HSE06+rVV10": 3.44, "rev-vdW-DF2": 2.93, "RPBE": 1.92}, {"member": "one Te vacancy in the upper face", "r²SCAN+rVV10": 3.62, "HSE06+rVV10": 4.23, "rev-vdW-DF2": 3.75, "RPBE": 2.72}, {"member": "two Te vacancies, one in each face and as close as they can be", "r²SCAN+rVV10": 2.71, "HSE06+rVV10": 3.26, "rev-vdW-DF2": 2.9, "RPBE": 1.94}], "agreement": {"margin": 0.1, "all methods": {"on_each_member's_sign": {"agree": 3, "disagree": 0, "too_close_to_tell": 2}, "on_each_pair's_order": {"agree": 8, "disagree": 0, "too_close_to_tell": 2}}, "HSE06+rVV10 against r²SCAN+rVV10": {"on_each_member's_sign": {"agree": 5, "disagree": 0}, "on_each_pair's_order": {"agree": 9, "disagree": 0, "too_close_to_tell": 1}, "mean_difference": 0.422, "mean_absolute_difference_as_percent_of_the_mean_size": 21.2, "mean_absolute_difference_in_changes_between_members_as_percent_of_their_mean_size": 21.5}, "rev-vdW-DF2 against r²SCAN+rVV10": {"on_each_member's_sign": {"agree": 5, "disagree": 0}, "on_each_pair's_order": {"agree": 9, "disagree": 0, "too_close_to_tell": 1}, "mean_difference": 0.14, "mean_absolute_difference_as_percent_of_the_mean_size": 7.0, "mean_absolute_difference_in_changes_between_members_as_percent_of_their_mean_size": 6.0}, "RPBE against r²SCAN+rVV10": {"on_each_member's_sign": {"agree": 3, "disagree": 0, "too_close_to_tell": 2}, "on_each_pair's_order": {"agree": 8, "disagree": 0, "too_close_to_tell": 2}, "mean_difference": -0.682, "mean_absolute_difference_as_percent_of_the_mean_size": 34.2, "mean_absolute_difference_in_changes_between_members_as_percent_of_their_mean_size": 14.2}}}]}